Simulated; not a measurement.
{"formula": "C4H6AgN3", "space_group": "I-42d", "property": "point defect", "of": {"defect": "H vacancy", "site": ["H", "16e", 0.0597, 0.619, 0.6281]}, "method": {"name": "r²SCAN+rVV10 supercell at one k-point, searched from several starting structures in PBEsol, corrected for its size, and set against HSE06's band edges", "program": "VASP 6.6.1, with our DFT code for the band edges and the permittivity, our DFT code for the search for higher spins, and pydefect 0.10.1 for the correction"}, "notes": ["The remaining notes are on the crystal's structure and ground state.", "The gap in r²SCAN+rVV10 is typically 20 to 30% too narrow, by our tests."], "caution": "Some of these results are doubtful; see the notes after them.", "values": {"host_band_gap_eV": 4.28, "stable_charges": null, "transition_levels": [{"charges": "+1/0", "above_valence_band_eV": null, "below_conduction_band_eV": null}, {"charges": "0/-1", "above_valence_band_eV": 2.75, "below_conduction_band_eV": 1.53}], "formation_energy_with_fermi_level_at_valence_band_top_eV": {"+1": null, "0": 1.26, "-1": 4.01}, "formation_energy_with_fermi_level_in_mid_gap_eV": 1.26, "growth_for_these_energies": {"chemical_potentials_from_elements_at_0_K_eV": {"H": -0.44}, "in_equilibrium_with": ["the phases into which the crystal would decompose, in its place", "elemental C", "solid NH₃ from the Materials Project", "solid C₃H₆N₆"]}, "unpaired_electrons": {"+1": null, "0": 1, "-1": 0}, "capture_of_a_carrier": {"charge_before": -1, "captures": "hole", "zero_phonon_line_eV": 2.75, "relaxation_energy_eV": 0.34, "mean_phonon_energy_meV": 109, "huang_rhys_factor": null, "classical_barrier_to_nonradiative_capture_eV": null, "emission_peak_if_radiative_eV": 2.41, "emission_width_at_300_K_eV": 0.46}}, "structure": {"cell": {"a": 14.864, "c": 4.901}, "sites": [["Ag", "8d", 0.1836, 0.25, 0.125], ["C", "16e", 0.0027, 0.639, 0.5018], ["C", "16e", 0.0325, 0.7025, 0.2869], ["N", "8d", 0.0233, 0.25, 0.125], ["N", "16e", 0.1183, 0.7194, 0.2301], ["H", "16e", 0.0483, 0.17, 0.6186], ["H", "16e", 0.0278, 0.0789, 0.8372], ["H", "16e", 0.0597, 0.619, 0.6281]], "relaxed_in": "r²SCAN+rVV10", "starting_structure": "a measured one from the Crystallography Open Database"}, "ground_state": {"method": "r²SCAN+rVV10", "program": "our DFT code", "energy_above_hull_meV_per_atom": 179, "magnetic_order": "none"}, "notes_on_the_results": {"notes": ["Charges from +3 to −1 were calculated, in a supercell of 112 atoms whose images lie 9.8 Å apart. There, at one mean-value k-point, away from Γ, VASP relaxed ten defect structures with PBEsol, and then, with r²SCAN+rVV10, the best at each charge that the defect held. A relaxation stops, often at its first step in the second functional, once it is predicted to gain under 4 meV more in the first or 8 meV in the second, and that gain is counted. One that runs out of steps may have up to 50 meV left. The size correction (after Kumagai and Oba) uses a static permittivity of 3.3 to 4.2 by axis. Of three sites it is on the one that is lowest at a charge of +1, by 0.01 and 0.04 eV in PBEsol. Its other charges were started only there, and on another site its levels may differ.", "Aligned by the mean electrostatic potential, HSE06's valence-band top lies 0.71 eV below r²SCAN+rVV10's, and its conduction-band bottom 0.47 eV above r²SCAN+rVV10's, whose gap is 3.10 eV with the supercell's settings. Unless it is said below, a deep level stays put while those edges move, so its depth changes by that edge's shift.", "At a charge of +1, one H atom nearby moves 1.9 Å, into the empty site (so that the vacancy is then on that atom's site), and then has 1 C at 1.08 Å. At a charge of 0, with one unpaired electron and 67% of the atoms' spin on one C and one N, one H atom nearby moves 1.6 Å, into the empty site (so that the vacancy is then on that atom's site), and then has 1 C at 1.08 Å, while one other H atom moves 0.9 Å. At a charge of −1, one H atom nearby moves 1.5 Å, into the empty site (so that the vacancy is then on that atom's site), and then has 1 C at 1.08 Å, while one other H atom moves 1.0 Å.", "By these energies the crystal can't form from H₂ and N₂ at 1000 K and 1 bar (−0.71 eV for H and −1.03 eV for N), so, of the growths that its competing phases allow, the one that needs the least of those gases is taken, whether or not it is the best. These energies put the crystal 179 meV per atom above its competing phases of other formulas, so it is taken as level with them, which narrows the chemical potentials' range or fixes them.", "Where a closed shell's last filled and first empty orbitals lay close in energy and were at least partly localised, our DFT code relaxed it in r²SCAN+rVV10 both without spin and as a triplet. For the charge of +1, where they lay 0.13 eV apart, the triplet puts a hole into the valence band, and so isn't counted as a state of the defect; its total energy is 0.05 eV lower than the closed shell's. With the true, wider gap the defect might hold such a triplet, so the spin at +1 is unsure in r²SCAN+rVV10. No state with opposed spins and no net moment was sought.", "At a charge of −1 the defect can capture a hole from the valence-band top, which frees 2.75 eV. The atoms then move, by 3.9 amu^½ Å in mass-weighted distance, and give 0.34 eV to phonons, so the emission peaks at 2.41 eV. Of that relaxation, 0.13 eV is the correction for the cell's size, mostly for the ions' polarisation beyond it. The motion and its forces are only those within the cell. By the forces that set off that motion, the phonons' mean energy is 109 meV. That makes the band 0.45 eV wide at half its height in the cold, and 0.46 eV at 300 K. The classical barrier to capture and the Huang–Rhys factor are too sensitive to the small forces that were left on the initial structure to be given. Any error in HSE06's gap passes into these energies. Stiff modes rule the phonons' mean energy, and far softer ones the atoms' motion, so a Huang–Rhys factor made from that energy couldn't be trusted. In our tests in GaN, this method's emission peaks were 0.15 to 0.9 eV too low.", "This method gives each carrier all of its band edge's move from r²SCAN to HSE06, or none of it, though a carrier may really take a part. Carriers that several atoms near the defect share are given none, which may leave the calculated state too low at a charge of +1 and 0. So the energy at a charge of +1 turns on that, and isn't settled. That leaves the list of stable charges and the level (+1/0) unsettled.", "These numbers aren't settled, and are only for information. The charges that came out stable are +1, 0 and −1. With the Fermi level at the valence-band top, the formation energy came out at 1.17 eV at a charge of +1. Counted from the valence-band top, the runs put the level (+1/0) at 0.09 eV.", "With the Fermi level less than 0.27 eV below the conduction-band bottom its energy is below zero, so it would form until it had pushed the Fermi level back. No growth is in equilibrium with so unstable a crystal. Its own atoms' chemical potentials are on average 0.18 eV higher than those that are used, and one element's may be many times that, which would shift the formation energies, but not the levels.", "At a charge of +1, 0 and −1 the vacancy has moved from the site that is named to a neighbouring one, which may be of another kind. Only the nearest neighbours are listed, so longer bonds may be left out. HSE06 often makes so wide a gap too narrow, by a few tenths of an eV or, in the widest, by over 2 eV, so levels may lie further from one edge or both than is given, and one just inside the true gap may be missed. The edges' error also passes into the formation energies of charged states, and of those with a shallow or localised carrier.", "The remaining notes are on the crystal's structure and ground state.", "Its volume ends 7% smaller than in the measured structure from which it began.", "Learned potentials relaxed some other structures of this formula and put them higher, and DFT didn't calculate them, so one may still be lower."], "on_the_method": {"known_error": "This sort of defect wasn't checked systematically, but donors' levels deeper than 0.1 eV were 0.4 eV from measured ones on average, and anion vacancies' 0.6 eV; formation energies were 0.5 eV off for Schottky and Frenkel pairs, nearly all in halides, and a like calculation of neutral oxygen vacancies was 0.8 eV off."}}, "run_times": {"this_property": ["Our DFT code, r²SCAN single point (56 atoms, 24 k-points): 21 s on 4 vCPUs (AMD EPYC).", "Our DFT code, r²SCAN single point (56 atoms, 81 k-points): 20 s on 16 vCPUs (AMD EPYC).", "Our DFT code, r²SCAN single point with band energies, 2 runs (56 atoms, 24 k-points): 15 s (bands at 9 k-points) and 26 s (bands at 22 k-points) on 16 vCPUs (AMD EPYC).", "Our DFT code, HSE06 single point (56 atoms, 24 k-points): 3.0 min on 16 vCPUs (AMD EPYC).", "Our DFT code, r²SCAN single point with band energies (56 atoms, 40 k-points, bands at 4 k-points): 13 s on 16 vCPUs (AMD EPYC).", "Our DFT code, r²SCAN DFPT Γ-point phonons, permittivity and Born charges with their ground state (56 atoms, 24 k-points, further k-points of its own for the field's response): 2.2 min on 16 vCPUs (AMD EPYC).", "pydefect, finite-size charge corrections, 14 runs: 2 to 3 s each on 4 vCPUs, summing to 34 s.", "Our DFT code, r²SCAN+rVV10 relaxation of a supercell's atoms, to compare its spins, 2 runs (111 atoms, 1 k-point): 3.4 min (5 steps) and 16 min (spin-polarised, 12 steps) on 4 vCPUs (Intel Xeon).", "Its runs, timed or not, include those on the perfect crystal, and any on an element, but not those behind its hull of competing phases."]}}